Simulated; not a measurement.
{"formula": "Ti3Sn", "space_group": "Cmcm", "property": "Mössbauer parameters", "of": {"nucleus": "119Sn"}, "method": {"name": "r²SCAN", "program": "dft", "known_error": "In our tests its isomer shifts missed 27 measured ones by 0.12 mm/s on average, and its splittings were typically a quarter off, and too large for tin(II)."}, "notes": ["The parameters are for atoms at rest. The splitting has the sign of eQVzz, for the excited nucleus's tabulated quadrupole moment Q of −132 mb (Stone, IAEA, INDC(NDS)-0833, 2021).", "The hyperfine field rests on the calculated magnetic order, leaves out its orbital and dipolar parts, and isn't given as a value. At Sb in Pd₂MnSb it was 15% too large (Phys. Rev. C 13, OSTI 7362589).", "The isomer shift is against CaSnO₃ or SnO₂, from the density at the nucleus by a straight line that is fitted to measured shifts. How well it ranks similar crystals hasn't been tested.", "Spin–orbit coupling is left out, which can move the gradients at and beside Sn. In our tests it moved some heavy elements' by next to nothing, and Bi's in Bi₂Se₃ by over half.", "The gradients are those of the magnetic state, whose order, uneven filling of the orbitals or slight distortion can give a site a gradient or an asymmetry that the structure's symmetry forbids.", "Where the asymmetry is near 1, the signs and Vzz's axis say little.", "The remaining notes are on the crystal's structure and ground state.", "r²SCAN can give a metal moments that are too large, or that the real one lacks, and can choose the wrong order."], "caution": "The crystal's structure or ground state is in some doubt; see the notes after the results.", "structure": {"cell": {"a": 6.152, "b": 9.91, "c": 4.728}, "sites": [["Ti", "4c", 0, 0.1392, 0.25], ["Ti", "8g", 0.2408, 0.4086, 0.25], ["Sn", "4c", 0, 0.6675, 0.25]], "relaxed_in": "r²SCAN", "starting_structure": "a calculated one from the Materials Project"}, "values": {"sites": {"Sn": {"isomer_shift_mm_per_s": 1.5, "quadrupole_splitting_mm_per_s": -0.22, "Vzz_1e21_V_per_m2": 2.34, "asymmetry": 0.97, "Vzz_axis": "along a (towards a neighbouring Ti)", "contact_hyperfine_field_T": null}}}, "ground_state": {"method": "r²SCAN", "program": "dft", "energy_above_hull_meV_per_atom": 0, "magnetic_order": "antiferromagnetic"}, "notes_on_the_results": {"notes": ["At Sn the calculation gives a contact hyperfine field of size 2.1 T.", "By Löwdin's projections, Sn's valence shell holds 1.38 s and 3.44 p electrons, of which the p orbital along the axis of Vzz holds 1.14 electrons, and the two across it 1.15 each on average. These counts move charge from anions to cations, so they compare only between sites with like neighbours, and to about 0.03 electron. So small an imbalance says little about the gradient. In a few test crystals an s electron was worth about +3.6 mm/s of shift, and a p electron −0.4.", "The remaining notes are on the crystal's structure and ground state.", "The crystal's relaxation began in space group P6_3/mmc with 8 atoms in the primitive cell, and didn't keep that symmetry.", "Against the structure on which the magnetic orders were first compared, the lowest one's relaxation strains the crystal by up to 4.4% and shifts atoms by up to 0.26 Å."]}, "run_times": {"this_property": ["r²SCAN single point with electric field gradients, 2 runs (16 atoms, spin-polarised): 89 s (640 k-points) and 1.8 min (320 k-points) on 16 vCPUs.", "r²SCAN single point (16 atoms, 550 k-points, spin-polarised): 93 s on 16 vCPUs (AMD EPYC).", "Together these used 77 vCPU-minutes."]}}